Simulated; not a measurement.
{"formula": "RbSb2Cl7", "space_group": "P-1", "property": "band gap", "method": {"name": "HSE06, without phonons or spin–orbit coupling, but for the values that name the coupling", "program": "dft"}, "notes": ["The change that spin–orbit coupling makes to the gap is from HSE06 made self-consistent with it.", "Coordinates of k are in the reciprocal axes of the conventional cell."], "structure": {"cell": {"a": 6.873, "b": 8.956, "c": 10.58, "alpha": 76.93, "beta": 74.68, "gamma": 72.79}, "sites": [["Rb", "2i", 0.0839, 0.1761, 0.1449], ["Sb", "2i", 0.292, 0.6405, 0.1565], ["Sb", "2i", 0.4697, 0.2554, 0.5031], ["Cl", "2i", 0.083, 0.2563, 0.8075], ["Cl", "2i", 0.255, 0.5007, 0.9866], ["Cl", "2i", 0.2103, 0.3504, 0.3464], ["Cl", "2i", 0.2477, 0.8431, 0.344], ["Cl", "2i", 0.3145, 0.945, 0.6302], ["Cl", "2i", 0.3271, 0.5651, 0.6384], ["Cl", "2i", 0.3405, 0.8667, 0.982]], "relaxed_in": "r²SCAN+rVV10", "starting_structure": "a guess, made by putting other elements into another crystal's structure, and relaxing or resizing it with learned potentials"}, "values": {"band_gap_eV": 4.22, "gap_type": "indirect", "valence_top_at": "zone-boundary point k = (0.5, 0.5, 0.5)", "conduction_bottom_at": "zone-boundary point k = (0.5, 0, 0)", "least_direct_gap_eV": 4.32, "least_direct_gap_at": "zone-boundary point k = (0.5, 0.5, 0.5)", "band_gap_with_spin_orbit_eV": 4.13, "least_direct_gap_with_spin_orbit_eV": 4.24}, "ground_state": {"method": "r²SCAN+rVV10", "program": "dft", "energy_above_hull_meV_per_atom": 0, "band_gap_eV": 3.61, "band_gap_with_spin_orbit_eV": 3.52, "magnetic_order": "none"}, "notes_on_the_results": {"on_the_method": {"known_error": "In our tests on ten ionic halides to which it gave 4 to 6 eV, HSE06 was 1.1 to 2.6 eV narrower than the measured band gap."}}, "run_times": {"this_property": ["HSE06 single point with band energies (20 atoms, 12 k-points, bands at 7 k-points): 20 s on 16 vCPUs (AMD EPYC).", "HSE06 single point (20 atoms, 8 k-points): 35 s on 16 vCPUs (Intel Xeon).", "HSE06+SOC single point (20 atoms, 8 k-points): 73 s on 16 vCPUs (AMD EPYC).", "Together these used 34 vCPU-minutes."]}}